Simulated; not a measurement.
{"formula": "Na2InAsTe4", "space_group": "P2/m", "property": "effective masses", "method": {"name": "r²SCAN+rVV10 without spin–orbit coupling or phonons, as the bare bands' conductivity masses, averaged over each edge's carriers at 300 K", "program": "The DFT code and BoltzTraP2 26.3.1", "known_error": "In our tests against HSE06 with spin–orbit coupling, r²SCAN's mean masses were 8% off for the electrons of 12 semiconductors and 13% off for the holes of nine, which were mostly too light."}, "notes": ["A carrier's mass is the harmonic mean over directions.", "The distance to the next band is the least at one k-point, among the states within 0.1 eV of the edge.", "Spin–orbit coupling on its heavy atoms can change the masses markedly.", "Coordinates of k are in the reciprocal axes of the conventional cell.", "The remaining notes are on the crystal's structure and ground state.", "With spin–orbit coupling a gap in r²SCAN+rVV10 is usually too narrow, so it needn't be nearer the real one than the gap without."], "caution": "Some of these results are doubtful; see the notes after them.", "structure": {"cell": {"a": 7.261, "b": 4.236, "c": 7.904, "beta": 108.09}, "sites": [["Na", "1a", 0, 0, 0], ["Na", "1e", 0.5, 0.5, 0], ["In", "1f", 0, 0.5, 0.5], ["As", "1g", 0.5, 0, 0.5], ["Te", "2m", 0.2458, 0, 0.7224], ["Te", "2n", 0.2666, 0.5, 0.2807]], "relaxed_in": "r²SCAN+rVV10", "starting_structure": "a calculated one from the Alexandria database"}, "values": {"electron_mass_mₑ": 0.28, "electron_masses_by_direction_mₑ": {"at 8° from a": 0.19, "along b": 0.29, "at 8° from the normal to the ab plane": 0.46}, "electron_density_of_states_mass_mₑ": 0.29, "effective_density_of_conduction_states_at_300_K_per_cm3": 3.9e+18, "conduction_bottom_at": "zone-boundary point k = (0.5, 0.5, −0.5)", "distance_to_the_next_conduction_band_eV": 1.73, "hole_mass_mₑ": 0.51, "hole_masses_by_direction_mₑ": {"along a": 0.29, "along b": 0.51, "normal to the ab plane": 2.7}, "hole_density_of_states_mass_mₑ": 2.4, "effective_density_of_valence_states_at_300_K_per_cm3": 9.5e+19, "valence_top_at": "near k = (0.14, 0.14, −0.48)", "distance_to_the_next_valence_band_eV": 0.05}, "ground_state": {"method": "r²SCAN+rVV10", "program": "dft", "energy_above_hull_meV_per_atom": 44, "magnetic_order": "none"}, "notes_on_the_results": {"notes": ["A check of the slopes at some points suggests that the interpolation makes the holes about 10% too heavy.", "The remaining notes are on the crystal's structure and ground state.", "In r²SCAN+rVV10, a gap as narrow as this crystal's is often half the real one, or less."]}, "run_times": {"this_property": ["r²SCAN+rVV10 single point with band energies, 5 runs (8 atoms, 100 k-points): from 10 s (bands at 251 k-points) to 23 s (bands at 320 k-points) on 16 vCPUs (Intel Xeon), summing to 72 s.", "r²SCAN+rVV10 single point with band energies (8 atoms, 100 k-points, bands at 1 k-point): 8 s on 4 vCPUs (Intel Xeon).", "BoltzTraP2, band interpolation and Boltzmann transport (8 atoms, 4 bands, 566 irreducible k-points): 8 s on 4 vCPUs (AMD EPYC).", "Together these used 20 vCPU-minutes."]}}